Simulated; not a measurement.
{"formula": "Ba6N3I2Cl", "space_group": "P-3m1", "property": "band gap", "method": {"name": "HSE06, without phonons or spin–orbit coupling, but for the values that name the coupling", "program": "dft", "known_error": "In our tests on 150 semiconductors to which it gave 1 to 4 eV, HSE06 missed the measured gap by 0.3 eV on average, and was up to about 1 eV too narrow in ionic ones."}, "notes": ["The change that spin–orbit coupling makes to the gap is from HSE06 made self-consistent with it."], "structure": {"cell": {"a": 4.145, "c": 24.129}, "sites": [["Ba", "2c", 0, 0, 0.2849], ["Ba", "2d", "1/3", "2/3", 0.0601], ["Ba", "2d", "1/3", "2/3", 0.5948], ["N", "1a", 0, 0, 0], ["N", "2d", "1/3", "2/3", 0.3452], ["I", "2d", "1/3", "2/3", 0.8275], ["Cl", "1b", 0, 0, 0.5]], "relaxed_in": "r²SCAN+rVV10", "starting_structure": "a calculated one, made by putting other elements into a structure from the Materials Project or the Crystallography Open Database and relaxing it with the learned potential PET-OMat"}, "values": {"band_gap_eV": 1.91, "gap_type": "direct", "valence_top_at": "M", "conduction_bottom_at": "M", "least_direct_gap_eV": 1.91, "band_gap_with_spin_orbit_eV": 1.9, "least_direct_gap_with_spin_orbit_eV": 1.9}, "ground_state": {"method": "r²SCAN+rVV10", "program": "dft", "energy_above_hull_meV_per_atom": 2, "band_gap_eV": 1.22, "band_gap_with_spin_orbit_eV": 1.21, "magnetic_order": "none"}, "run_times": {"this_property": ["HSE06 single point with band energies (12 atoms, 98 k-points, bands at 4 k-points): 87 s on 16 vCPUs (Intel Xeon).", "HSE06 single point (12 atoms, 16 k-points): 10 s on 16 vCPUs (Intel Xeon).", "HSE06+SOC single point (12 atoms, 16 k-points): 1.7 min on 16 vCPUs (Intel Xeon).", "Together these used 53 vCPU-minutes."]}}